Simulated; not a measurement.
{"formula": "SrLuCuS3", "space_group": "Cmcm", "property": "point defect", "of": {"defect": "N on S's site", "site": ["S", "4c", 0, 0.9256, 0.25]}, "method": {"name": "DD-RSH-CAM supercell at one k-point, with the atoms held where r²SCAN left them after a search in PBEsol, and corrected for its size", "program": "VASP 6.6.1, with our DFT code for the band gap and the permittivities, and pydefect 0.10.1 for the correction", "known_error": "Four deep acceptors' levels were 0.4 to 1.2 eV deeper than measured."}, "notes": ["Charges from +1 to −1 were calculated, in a supercell of 60 atoms whose images lie 10.0 Å apart. There, at one mean-value k-point, away from Γ, VASP relaxed eleven defect structures with PBEsol, and then, with r²SCAN, the best at each charge that the defect held. A relaxation stops, often at its first step in the second functional, once it is predicted to gain under 4 meV more in the first or 8 meV in the second, and that gain is counted. One that runs out of steps may have up to 50 meV left. The size correction (after Kumagai and Oba) uses a static permittivity of 11.7 to 17.7 by axis. Of two sites it is on the one that is lowest at a charge of −1, by 0.18 eV in PBEsol. Its other charges were started only there, and on another site its levels may differ.", "The remaining notes are on the crystal's structure and ground state.", "r²SCAN puts Cu's and Ag's filled d levels too high, so such a compound's gap is typically 0.6 to 1.1 eV too narrow, and can close."], "caution": "Some of these results are doubtful; see the notes after them.", "structure": {"cell": {"a": 3.889, "b": 12.977, "c": 10.01}, "sites": [["Sr", "4c", 0, 0.2518, 0.25], ["Lu", "4a", 0, 0, 0], ["Cu", "4c", 0, 0.5283, 0.25], ["S", "4c", 0, 0.9256, 0.25], ["S", "8f", 0, 0.3653, 0.5648]], "relaxed_in": "r²SCAN", "starting_structure": "a measured one from the Crystallography Open Database"}, "values": {"stable_charges": null, "transition_levels": null}, "ground_state": {"method": "r²SCAN", "program": "our DFT code", "energy_above_hull_meV_per_atom": 0, "magnetic_order": "none"}, "notes_on_the_results": {"notes": ["VASP then ran DD-RSH-CAM on four of the defect's structures and on the perfect cell, with the atoms held. Those are the states that were stable in r²SCAN or might become so, and the hybrid hasn't tested any other charge. The valence-band top is the perfect cell's highest level, moved by r²SCAN's step from its k-point to the true top, and the gap of 2.8 eV is DD-RSH-CAM's by our DFT code. DD-RSH-CAM's share of exact exchange falls from 100% at short range to 16% at long range, which is the inverse of the crystal's electronic permittivity, and is half way between at 0.4 Å. In our tests DD-RSH-CAM gives Cu₂O its measured gap, but makes those of CuCl, CuBr and CuI 0.5 to 0.8 eV too wide.", "Its levels in DD-RSH-CAM aren't settled, since not every run finished soundly.", "Counting from the valence-band top, the study from r²SCAN's energies, in HSE06's gap of 2.3 eV, has (0/−1) at 0.46 eV. That puts (0/−1) 1.80 eV below HSE06's conduction-band bottom. That study's energy at a charge of 0 isn't plain r²SCAN's, whose self-interaction tends to spread a carrier. The trapped hole's energy is taken from its orbital, as calculated in the same structure without that carrier.", "These further numbers aren't settled. By DD-RSH-CAM's own states, at +1, 0 and −1, (0/−1) lies 0.96 eV above the valence-band top.", "The remaining notes are on the crystal's structure and ground state.", "An estimate puts this formula's other structure higher. It rests on a stored DFT result in our DFT code's r²SCAN+rVV10, shifted by a fit to the scale of our DFT code's r²SCAN. Only the shift depends on a structure that a learned potential relaxed."]}, "run_times": {"this_property": ["Our DFT code, r²SCAN DFPT permittivity and Born charges with their ground state (12 atoms, 81 k-points, further k-points of its own for the field's response): 80 s on 4 vCPUs (Intel Xeon 6975P-C).", "Our DFT code, RPA@r²SCAN dielectric matrix at one q-point with its ground state (12 atoms, 3 k-points, 1,054 empty bands, 150 eV screening cutoff): 25 s on 16 vCPUs (Intel Xeon).", "Our DFT code, DD-RSH-CAM single point (12 atoms, 48 k-points): 60 s on 16 vCPUs (AMD EPYC).", "Our DFT code, r²SCAN single point (12 atoms, 48 k-points): 11 s on 4 vCPUs (Intel Xeon).", "Our DFT code, HSE06 single point (12 atoms, 48 k-points): 44 s on 16 vCPUs (AMD EPYC).", "Our DFT code, r²SCAN single point with band energies (12 atoms, 96 k-points, bands at 4 k-points): 18 s on 4 vCPUs (Intel Xeon).", "Our DFT code, r²SCAN DFPT Γ-point phonons, permittivity and Born charges with their ground state (12 atoms, 81 k-points, further k-points of its own for the field's response): 51 s on 16 vCPUs (AMD EPYC).", "pydefect, finite-size charge corrections, 15 runs: 2 to 4 s each on 4 vCPUs, summing to 40 s.", "Its runs, timed or not, include those on the perfect crystal, and the semilocal search for the defect's structures."]}}